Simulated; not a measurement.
{"formula": "BAs", "space_group": "F-43m", "property": "a dopant's or impurity's charge states, levels and formation energy", "of": {"defect": "O on As's site"}, "series": ["Guests on As's site in BAs (F-43m)", "O on As's site in different crystals"], "results": {"r²SCAN": {"method": {"name": "r²SCAN supercell at one k-point, searched from several starting structures in PBEsol, corrected for its size, and set against HSE06's band edges, with the energies of the states that are stable or nearly so from a larger supercell of 128 atoms at four k-points", "program": "VASP 6.6.1 for the supercells and the alignment of the band edges, and our DFT code for the host's permittivities, gap in HSE06 and competing phases, with our own scripts for the search, the relaxations and the size correction", "known_error": "As it's run here, 16 levels of single donors were 0.12 eV from measured ones on average, or 39% of their mean depth. It gave no value for 4 more, which may be the harder ones. The tests of the method as it's run here weren't blind: the calculation, and our rules for which values count, were refined after results on those cases had been seen, though nothing was fitted to them. With earlier builds and no larger supercell, a blind test missed our pass mark on 20 donors, whose depths were 0.15 eV from measured ones on average (75% of the mean depth). Formation energies were checked only for 8 interstitial 3d metals in Si, and were 0.43 eV (16%) from measured ones on average, and mostly too low.", "formation_energies": "They are VASP's, all raised by 0.08 eV, which is our DFT code's difference from it on single points at a charge of 0, each with its own elements. That is because VASP's PAW files here are lighter."}, "values": {"host_band_gap_in_HSE06_eV": 1.83, "stable_charges": [1, 0, -1], "transition_levels": [{"charges": "+1/0", "above_valence_band_eV": 0.37, "below_conduction_band_eV": 1.46}, {"charges": "0/-1", "above_valence_band_eV": 1.12, "below_conduction_band_eV": 0.71}], "formation_energy_with_fermi_level_at_valence_band_top_eV": {"+1": 4.52, "0": 4.88, "-1": 6.0, "-2": 8.7}, "formation_energy_with_fermi_level_in_mid_gap_eV": 4.88, "growth_for_these_energies": {"favours_the_defect": "most", "chemical_potentials_from_elements_at_0_K_eV": {"O": -4.07, "As": 0.0}, "in_equilibrium_with": ["the phases into which the crystal would decompose, in its place", "elemental As", "solid B₆As from the Materials Project", "solid B₂O₃ from the Materials Project"]}, "unpaired_electrons": {"+1": 0, "0": 1, "-1": 2}}, "bader_charges": {"method": "Bader's partition of r²SCAN's density in our DFT code, on VASP's structures and spins, in units of e. They are usually much smaller than formal charges.", "by_the_cell's_charge": {"+1": {"guest": -1.59, "atom_that_it_replaces": -0.21, "nearest_neighbours": [{"element": "B", "count": 2, "mean_charge": 0.95, "in_the_perfect_crystal": 0.21}]}, "0": {"guest": -1.62, "atom_that_it_replaces": -0.21, "nearest_neighbours": [{"element": "B", "count": 2, "mean_charge": 0.97, "in_the_perfect_crystal": 0.21}]}, "−1": {"guest": -1.65, "atom_that_it_replaces": -0.21, "nearest_neighbours": [{"element": "B", "count": 2, "mean_charge": 0.99, "in_the_perfect_crystal": 0.21}]}}}, "second_code": {"method": "Our DFT code repeated the stable states in r²SCAN as single points on VASP's structures and spins, with its own PAW files and its own energies of the elements. It then searched each for a lower electronic state, with the spin free and the atoms held. The structures, the band edges, any change in a larger supercell and any hydrogen-like estimate are taken from the first calculation, so those aren't checked.", "levels_above_valence_band": {"(+1/0)": {"VASP_eV": 0.37, "dft_eV": 0.38, "difference_as_percent_of_the_gap": 0.9}, "(0/−1)": {"VASP_eV": 1.12, "dft_eV": 1.12, "difference_as_percent_of_the_gap": 0.2}}, "formation_energy_from_the_elements_in_mid_gap": {"VASP_eV": 0.74, "dft_eV": 0.81, "difference_as_percent": 10.3}, "search_by_charge": {"+1": "It found no state more than 0.05 eV lower.", "0": "It found no state more than 0.05 eV lower.", "−1": "It found no state more than 0.05 eV lower."}}, "g0w0": {"method": "Our DFT code ran G₀W₀ from r²SCAN, without spin–orbit coupling, on the host's own cell, with a k-mesh of 5×5×5, and on the defect's closed shells, with the supercell's 54 sites and one k-point. A closed shell's quasiparticle gives the level with the atoms held, and our own code corrects that for the cell's size, taking its charge as a point. VASP's energy of the relaxation that follows is added where an electron leaves, and subtracted where one arrives. A level that takes several electrons at once is the mean of its steps. These levels weren't converged in the cell's size or checked against measurements, and a d or f level can depend strongly on the functional from which G₀W₀ starts.", "host's_gap_eV": 2.01, "levels": {"(+1/0)": {"r²SCAN's_level_as_percent_of_HSE06's_gap": 20, "G₀W₀'s_level_above_its_valence_band_eV": 0.59, "as_percent_of_its_gap": 29, "steps": [{"from_charge": 1, "to_charge": 0, "G₀W₀'s_level_with_the_atoms_held_eV": 0.62, "r²SCAN's_relaxation_energy_eV": 0.1, "change_in_a_larger_supercell_eV": 0.06}]}}}}, "HSE06": {"method": {"name": "HSE06 supercell at one k-point, with the atoms relaxed from where r²SCAN left them after a search in PBEsol, and corrected for its size, with r²SCAN's changes of energy in a larger supercell of 128 atoms at four k-points", "program": "Our DFT code, after the semilocal runs in VASP 6.6.1, with our own scripts for the search, the relaxations and the size correction", "known_error": "As it's run here, 19 levels of single donors were 0.10 eV from measured ones on average, or 32% of their mean depth. It gave no value for 1 more, which may be the harder ones. The tests of the method as it's run here weren't blind: the calculation, and our rules for which values count, were refined after results on those cases had been seen, though nothing was fitted to them. With an earlier build of VASP, no larger supercell and the atoms held, a blind test missed our pass mark on 20 donors, whose depths were 0.13 eV from measured ones on average (59% of the mean depth)."}, "values": {"host_band_gap_eV": 1.83, "stable_charges": [1, 0, -1], "transition_levels": [{"charges": "+1/0", "above_valence_band_eV": 0.45, "below_conduction_band_eV": 1.38}, {"charges": "0/-1", "above_valence_band_eV": 1.14, "below_conduction_band_eV": 0.69}], "capture_of_a_carrier": {"check_of_the_relaxation_energy": {"method": "r²SCAN in VASP, on its own structures, corrected for each cell's size", "in_the_first_supercell_at_one_k_point_eV": 0.14, "in_128_atoms_with_four_k_points_eV": 0.09}, "charge_before": -1, "captures": "hole", "zero_phonon_line_eV": 1.14, "relaxation_energy_eV": 0.18, "mean_phonon_energy_meV": 54, "huang_rhys_factor": 3.3, "classical_barrier_to_nonradiative_capture_eV": 1.32, "emission_peak_if_radiative_eV": 0.96, "emission_width_at_300_K_eV": 0.26}}}, "DD-RSH-CAM": {"method": {"name": "DD-RSH-CAM supercell at one k-point, with the atoms relaxed from where r²SCAN left them after a search in PBEsol, and corrected for its size, with r²SCAN's changes of energy in a larger supercell of 128 atoms at four k-points", "program": "Our DFT code, after the semilocal runs in VASP 6.6.1, with our own scripts for the search, the relaxations and the size correction", "known_error": "As it's run here, 20 levels of single donors were 0.15 eV from measured ones on average, or 50% of their mean depth, and mostly too deep. The tests of the method as it's run here weren't blind: the calculation, and our rules for which values count, were refined after results on those cases had been seen, though nothing was fitted to them. With an earlier build of VASP, no larger supercell and the atoms held, a blind test missed our pass mark on 17 donors, whose depths were 0.19 eV from measured ones on average (79% of the mean depth)."}, "values": {"host_band_gap_eV": 1.79, "stable_charges": [1, 0, -1], "transition_levels": [{"charges": "+1/0", "above_valence_band_eV": 0.42, "below_conduction_band_eV": 1.37}, {"charges": "0/-1", "above_valence_band_eV": 1.17, "below_conduction_band_eV": 0.62}]}}}, "formation_energy_from_the_elements_in_mid_gap": {"about": "The guest comes from its element at 0 K, and any atom that it replaces returns to its own, so no compound limits their chemical potentials. The Fermi level is in the middle of HSE06's gap, and each method has its own lowest charge there. The elements have r²SCAN's structures and magnetic orders in each method, but for weak moments and moves worth under 0.05 eV, and any change that r²SCAN found in a larger supercell is added in each. Unless it's noted otherwise, the r²SCAN and rev-vdW-DF2 values are VASP's, shifted by our DFT code's difference from it on single points in r²SCAN. The HSE06 value comes from the same code and supercells as its levels, with no dispersion forces. The rev-vdW-DF2 value comes from single points in VASP on r²SCAN's structures and spins, at each charge within 0.5 eV of the lowest in r²SCAN. HSE06's and rev-vdW-DF2's formation energies haven't been checked against measurements.", "r²SCAN": {"program": "VASP, shifted towards our DFT code", "charge": 0, "energy_eV": 0.81}, "HSE06": {"program": "our DFT code", "charge": 0, "energy_eV": 1.32, "by_charge_with_fermi_level_at_valence_band_top_eV": {"+1": 0.88, "0": 1.32, "−1": 2.46}}, "rev-vdW-DF2": {"program": "VASP, shifted towards our DFT code", "charge": 0, "energy_eV": 0.62}, "agreement": {"on_the_sign": "they agree", "spread_eV": 0.7, "spread_as_percent_of_the_mean_size": 76}}, "explaining_quantities": {"about": "These are for the first supercell, and the charges that came out stable, except those whose energy is only an estimate. Each functional relaxes from the last one's structure, and stops once it's predicted to gain under 8 meV more (16 in r²SCAN, after its first step), so distances may be a few hundredths of an Å off its own minimum, or still the last one's. One k-point can split bonds that should be equal, by as much as 6% for a soft centre in a narrow gap, and so a splitting of that size doesn't show a real distortion. A guest's move off its site may be false too. Orbitals are Kohn–Sham ones at the supercell's one k-point, which misses the band edges, and count from that functional's own valence-band top with no correction for the cell's charge, so they aren't transition levels. The nearest atoms needn't all be bonded.", "host_band_edges_on_r²SCAN's_structure_with_the_mean_potentials_aligned": {"r²SCAN": {"valence_band_top_eV": 0.0, "conduction_band_bottom_eV": 1.37}, "HSE06": {"valence_band_top_eV": -0.3, "conduction_band_bottom_eV": 1.52}}, "host_static_permittivity_in_r²SCAN_principal_values": [9.4, 9.4, 9.4], "r²SCAN": {"moments_and_shares": "within VASP's atomic spheres", "nearest_atoms_of_the_replaced_atom_Å": {"B": [2.07, 2.07, 2.08, 2.08]}, "by_charge": {"+1": {"nearest_atoms_Å": {"B": [1.47, 1.48, 2.77, 2.84]}, "guest_off_its_site_Å": 0.58, "largest_move_of_a_host_atom_Å": 0.36, "the_cell's_moment_μB": 0, "highest_filled_orbital": {"eV": -0.36, "percent_on_the_guest": 4}, "lowest_empty_orbital": {"eV": 0.4, "percent_on_the_guest": 7}}, "0": {"no_atom_moved_in_this_functional": true, "nearest_atoms_Å": {"B": [1.45, 1.46, 2.76, 2.78]}, "guest_off_its_site_Å": 0.63, "largest_move_of_a_host_atom_Å": 0.38, "the_cell's_moment_μB": 1, "moment_on_the_guest_μB": 0.04, "highest_filled_orbital": {"eV": 0.04, "percent_on_the_guest": 7}, "lowest_empty_orbital": {"eV": 0.81, "percent_on_the_guest": 5}}, "-1": {"no_atom_moved_in_this_functional": true, "nearest_atoms_Å": {"B": [1.41, 1.41, 2.81, 2.82]}, "guest_off_its_site_Å": 0.75, "largest_move_of_a_host_atom_Å": 0.37, "the_cell's_moment_μB": 2, "moment_on_the_guest_μB": 0.06, "highest_filled_orbital": {"eV": 0.32, "percent_on_the_guest": 5}, "lowest_empty_orbital": {"eV": 1.7, "percent_on_the_guest": 8}}}}, "HSE06": {"moments_and_shares": "Hirshfeld's and Voronoi's, in our DFT code", "nearest_atoms_of_the_replaced_atom_Å": {"B": [2.07, 2.07, 2.08, 2.08]}, "by_charge": {"+1": {"nearest_atoms_Å": {"B": [1.47, 1.48, 2.8, 2.84]}, "guest_off_its_site_Å": 0.57, "largest_move_of_a_host_atom_Å": 0.39, "the_cell's_moment_μB": 0, "highest_filled_orbital": {"eV": -0.43, "percent_on_the_guest": 2}, "lowest_empty_orbital": {"eV": 0.95, "percent_on_the_guest": 6}}, "0": {"nearest_atoms_Å": {"B": [1.44, 1.46, 2.78, 2.81]}, "guest_off_its_site_Å": 0.64, "largest_move_of_a_host_atom_Å": 0.38, "the_cell's_moment_μB": 1, "moment_on_the_guest_μB": 0.05, "highest_filled_orbital": {"eV": 0.23, "percent_on_the_guest": 6}, "lowest_empty_orbital": {"eV": 1.4, "percent_on_the_guest": 4}}, "-1": {"nearest_atoms_Å": {"B": [1.41, 1.41, 2.83, 2.83]}, "guest_off_its_site_Å": 0.77, "largest_move_of_a_host_atom_Å": 0.37, "the_cell's_moment_μB": 2, "moment_on_the_guest_μB": 0.09, "highest_filled_orbital": {"eV": 0.37, "percent_on_the_guest": 4}, "lowest_empty_orbital": {"eV": 2.19, "percent_on_the_guest": 5}}}}, "DD-RSH-CAM": {"moments_and_shares": "Hirshfeld's and Voronoi's, in our DFT code", "nearest_atoms_of_the_replaced_atom_Å": {"B": [2.07, 2.07, 2.08, 2.08]}, "by_charge": {"+1": {"nearest_atoms_Å": {"B": [1.47, 1.47, 2.8, 2.83]}, "guest_off_its_site_Å": 0.56, "largest_move_of_a_host_atom_Å": 0.38, "the_cell's_moment_μB": 0, "highest_filled_orbital": {"eV": -0.42, "percent_on_the_guest": 2}, "lowest_empty_orbital": {"eV": 0.95, "percent_on_the_guest": 6}}, "0": {"nearest_atoms_Å": {"B": [1.44, 1.46, 2.77, 2.8]}, "guest_off_its_site_Å": 0.63, "largest_move_of_a_host_atom_Å": 0.39, "the_cell's_moment_μB": 1, "moment_on_the_guest_μB": 0.06, "highest_filled_orbital": {"eV": 0.19, "percent_on_the_guest": 6}, "lowest_empty_orbital": {"eV": 1.48, "percent_on_the_guest": 4}}, "-1": {"nearest_atoms_Å": {"B": [1.41, 1.41, 2.82, 2.82]}, "guest_off_its_site_Å": 0.76, "largest_move_of_a_host_atom_Å": 0.38, "the_cell's_moment_μB": 2, "moment_on_the_guest_μB": 0.09, "highest_filled_orbital": {"eV": 0.38, "percent_on_the_guest": 4}, "lowest_empty_orbital": {"eV": 2.12, "percent_on_the_guest": 5}}}}}, "structure": {"host": {"relaxed_in": "r²SCAN", "relaxed_by": "our DFT code", "cell": {"a": 4.784}, "sites": [["B", "4a", 0, 0, 0], ["As", "4c", 0.25, 0.25, 0.25]], "starting_structure": "a measured one from the Crystallography Open Database"}, "defect_in_r²SCAN": {"supercell_vectors_Å": [[-7.177, 0.0, 7.177], [0.0, 7.177, 7.177], [-7.177, 7.177, 0.0]], "the_16_nearest_atoms_from_the_guest_by_charge_Å": {"+1": [["B", -0.97, -0.62, -0.91], ["B", 0.93, -0.61, 0.98], ["B", 1.36, 1.98, -1.37], ["B", -1.44, 1.99, 1.42], ["As", 2.33, -1.82, -0.01], ["As", -0.01, -1.82, -2.34], ["As", -0.08, -1.82, 2.39], ["As", -2.4, -1.82, 0.07], ["As", 2.26, 0.57, 2.32], ["As", -2.35, 0.57, -2.28], ["As", 2.36, 0.55, -2.37], ["B", 1.18, -3.06, -1.19], ["As", -2.44, 0.56, 2.44], ["B", -1.26, -3.06, 1.25], ["B", 3.56, -0.63, -1.16], ["B", 1.15, -0.63, -3.56]], "0": [["B", -0.95, -0.58, -0.92], ["B", 0.94, -0.57, 0.97], ["B", 1.33, 2.01, -1.34], ["B", -1.38, 2.01, 1.36], ["As", 2.35, -1.77, -0.02], ["As", 0.01, -1.76, -2.36], ["As", -0.05, -1.76, 2.37], ["As", -2.38, -1.76, 0.04], ["As", 2.27, 0.62, 2.3], ["As", -2.33, 0.61, -2.3], ["As", 2.37, 0.63, -2.38], ["B", 1.2, -3.0, -1.21], ["As", -2.41, 0.63, 2.4], ["B", -1.24, -3.0, 1.23], ["B", 3.56, -0.57, -1.19], ["B", 1.18, -0.56, -3.57]], "-1": [["B", -0.94, -0.93, -0.49], ["B", 0.94, 0.94, -0.49], ["B", 1.32, -1.31, 2.1], ["B", -1.32, 1.33, 2.11], ["As", 0.02, -2.37, -1.65], ["As", 2.37, -0.02, -1.66], ["As", -2.38, 0.03, -1.65], ["As", -0.03, 2.38, -1.66], ["As", 2.29, 2.3, 0.73], ["As", -2.31, -2.29, 0.73], ["B", 1.22, -1.22, -2.88], ["B", -1.23, 1.23, -2.88], ["As", 2.38, -2.38, 0.77], ["As", -2.39, 2.39, 0.77], ["B", 1.2, -3.57, -0.44], ["B", 3.57, -1.19, -0.44]]}}}, "notes": {"on all the methods": ["Charges from +1 to −3 were calculated, in a supercell of 54 atoms whose images lie 10.1 Å apart. There, at one mean-value k-point, away from Γ, VASP relaxed 59 defect structures with PBEsol, and then, with r²SCAN, the best at each charge that the defect held. A relaxation stops, often at its first step in the second functional, once it is predicted to gain under 4 meV more in the first or 8 meV in the second (16 after its first step), and that gain is counted. One that runs out of steps may have up to 50 meV left. The size correction (after Kumagai and Oba) uses a static permittivity of 9.4. Of the structures in PBEsol, 36 began from random distortions, at charges of +1, 0 and −1. Where PBEsol left other forms near the best there, the lowest few were relaxed in r²SCAN too. That stage, with its finds carried to nearby charges, lowered the first supercell's own state by 0.22 eV at −1.", "Only the nearest neighbours are listed, so longer bonds may be left out.", "Every value leaves out spin–orbit coupling, which in r²SCAN narrows the host's gap by 0.07 eV (5%).", "The host was relaxed with its symmetry kept. On a coarser k-mesh that both codes took, VASP's gap with the supercell's PAW files differs from our DFT code's in HSE06 by +0.004 eV (+0.2%), and in DD-RSH-CAM by +0.047 eV (+2.6%). The conduction-band bottom is set by our DFT code's gap, so depths below it from VASP's cells would change by as much against VASP's own.", "DD-RSH-CAM's share of exact exchange comes from the electronic permittivity in r²SCAN, and wasn't made self-consistent. Fitted to the screening in the random-phase approximation on r²SCAN's bands, its inverse range is 1.37 Å⁻¹.", "The search can still miss a lower structure. In 91 settled defects of a random sample, twelve further random starting structures at each charge that they held lowered the least energy at some Fermi level by over 0.1 eV in 11, in r²SCAN's first supercell. The median of those falls was 0.4 eV (17% of the gap), and the largest 1.9 eV. Counting unstable charges too, 27 of 424 states fell by over 0.1 eV. This record's values include no such further random structures.", "At a charge of −1, the stage with random starts replaced the search's earlier state, for a gain of under 0.5 eV. That earlier state didn't go on to any larger supercell or hybrid, where it could be the lower. ", "To scale any error here, 0.1 eV is 5.5% of this crystal's gap in HSE06. The tests and other runs of ours that the methods' notes cite mostly used earlier builds of the programs."], "on r²SCAN": ["Aligned by the mean electrostatic potential, HSE06's valence-band top lies 0.30 eV below r²SCAN's, and its conduction-band bottom 0.15 eV above r²SCAN's, whose gap is 1.37 eV with the supercell's settings. Unless it is said below, a deep level stays put while those edges move, so its depth changes by that edge's shift.", "With r²SCAN, VASP also relaxed the states that are stable or nearly so in a larger supercell, of 128 atoms whose images lie 13.5 Å apart, and corrected them likewise. That changed their energies by −0.08 eV at +1, −0.02 eV at 0 and +0.07 eV at −1. In that cell they and the perfect crystal were last relaxed with four k-points in place of one, which by itself changed their energies by up to 0.06 eV. The results include those changes, while the structures and the relaxation that follows a capture are the first cell's. Any other charge takes the change of the nearest one that was repeated. Counting from the valence-band top, the first cell alone gave (+1/0) at 0.30 eV; (0/−1) at 1.03 eV.", "At a charge of +1, it has 2 B at 1.48 Å, where As had 4 B at 2.07 Å (of which 2 B are now 2.77 to 2.84 Å away), and lies 0.6 Å off the site. At a charge of 0, with one unpaired electron and 64% of the atoms' spin on two B, it has 2 B at 1.45 Å, where As had 4 B at 2.07 Å (of which 2 B are now 2.76 to 2.78 Å away), and lies 0.6 Å off the site. At a charge of −1, with two unpaired electrons and 63% of the atoms' spin on two B, it has 2 B at 1.41 Å, where As had 4 B at 2.07 Å (of which 2 B are now 2.81 Å away), and lies 0.7 Å off the site.", "These energies put the crystal 23 meV per atom above its competing phases of other formulas, which is within the functional's error, so it is taken as level with them, which narrows the chemical potentials' range or fixes them.", "The atoms then move, by 1.0 amu^½ Å in mass-weighted distance, and give 0.14 eV to phonons, so the emission peaks at 0.98 eV. By the forces that set off that motion, the phonons' mean energy is 59 meV, and so the Huang–Rhys factor is 2.4. That makes the band 0.22 eV wide at half its height in the cold, and 0.24 eV at 300 K. The two states' parabolas cross 1.7 eV up, which is the classical barrier to capture without light. Any error in HSE06's gap passes into these energies. The two charges' structures weren't found in matching places and orientations, and copies that are alike in the crystal can differ in energy in this supercell at its one k-point. So the final state was relaxed again from its copy nearest the initial structure, and ended 0.19 eV higher. The forces lead towards that copy, so the relaxation and distance above are to it. Stiff modes rule the phonons' mean energy, so the Huang–Rhys factor is a lower bound. In our tests of an earlier version of this method in GaN, emission peaks were 0.15 to 0.9 eV too low, or 4 to 26% of its gap.", "With the Fermi level at the valence-band top, the formation energy is 12.02 eV at a charge of −3. By these runs that charge is never stable, and in a larger cell the defect may not keep it.", "O₂ is taken as no richer than at 1000 K and 1 bar, and all else is at 0 K.", "At a charge of −2, where it isn't stable, the last carriers may be the band's own, which only so small a cell holds near the defect.", "The chemical potentials rest on energies at 0 K in r²SCAN, by our DFT code, of the elements, the host and any competing phases, each relaxed within its symmetry and searched for lower magnetic states in small cells. Those phases were picked from lists of known and predicted crystals by earlier calculations and learned potentials' estimates, so one may have been missed. Unmeasured cells that seem to be only the host with a little of the guest weren't counted."], "on HSE06": ["Our DFT code then relaxed the perfect cell and six of the defect's structures in HSE06, on the same lattice. The perfect cell's atoms hardly moved. The valence-band top is the perfect cell's highest level, moved by HSE06's step from its k-point to the true top, and the gap of 1.8 eV is HSE06's by our DFT code.", "At each structure's end our DFT code searched for a lower electronic state, with the net spin free. The atoms were held in that search, so it can miss a state that is lower only once they have moved. For the states that count it found none more than 0.03 eV lower.", "With r²SCAN, VASP also relaxed the states that are stable or nearly so in a larger supercell, of 128 atoms whose images lie 13.5 Å apart, and corrected them likewise. That changed their energies by −0.08 eV at +1, −0.02 eV at 0 and +0.07 eV at −1. In that cell they and the perfect crystal were last relaxed with four k-points in place of one, which by itself changed their energies by up to 0.06 eV. HSE06 wasn't run in that cell, and its energies at those charges are given the same changes. Any other charge takes the change of the nearest one that was repeated.", "As the Fermi level rises through the gap, the defect's charge goes from +1 to 0, then −1. (+1/0) lies 0.45 eV above the valence-band top and 1.38 eV below the conduction-band bottom. (0/−1) lies 1.14 eV above the valence-band top and 0.69 eV below the conduction-band bottom.", "At a charge of +1, it has 2 B at 1.48 Å, where As had 4 B at 2.07 Å (of which 2 B are now 2.80 to 2.84 Å away), and lies 0.6 Å off the site. At a charge of 0, with one unpaired electron and 54% of the atoms' spin on two B, it has 2 B at 1.45 Å, where As had 4 B at 2.07 Å (of which 2 B are now 2.78 to 2.81 Å away), and lies 0.6 Å off the site. At a charge of −1, with two unpaired electrons and 52% of the atoms' spin on two B, it has 2 B at 1.41 Å, where As had 4 B at 2.07 Å (of which 2 B are now 2.83 Å away), and lies 0.8 Å off the site.", "The defect's own relaxation in HSE06 gained 0.01 eV at +1, 0.01 eV at 0, 0.01 eV at −1, 0.02 eV at −2 and 0.01 eV at −3.", "At a charge of −1 the defect can capture a hole from the valence-band top, which frees 1.14 eV. The atoms then move, by 1.1 amu^½ Å in mass-weighted distance, and give 0.18 eV to phonons, so the emission peaks at 0.96 eV. By the forces that set off that motion, the phonons' mean energy is 54 meV, and so the Huang–Rhys factor is 3.3. That makes the band 0.23 eV wide at half its height in the cold, and 0.26 eV at 300 K. The two states' parabolas cross 1.3 eV up, which is the classical barrier to capture without light. Any error in HSE06's gap passes into these energies. The two charges' structures weren't found in matching places and orientations, and copies that are alike in the crystal can differ in energy in this supercell at its one k-point. So the final state was relaxed again from its copy nearest the initial structure, and ended 0.16 eV higher. The forces lead towards that copy, so the relaxation and distance above are to it. Stiff modes rule the phonons' mean energy, so the Huang–Rhys factor is a lower bound. This hybrid's light, as it's calculated here, wasn't checked against measurement."], "on DD-RSH-CAM": ["Our DFT code then relaxed the perfect cell and six of the defect's structures in DD-RSH-CAM, on the same lattice. The perfect cell's atoms hardly moved. The valence-band top is the perfect cell's highest level, moved by DD-RSH-CAM's step from its k-point to the true top, and the gap of 1.8 eV is DD-RSH-CAM's by our DFT code. DD-RSH-CAM's share of exact exchange falls from 100% at short range to 11% at long range, which is the inverse of the crystal's electronic permittivity, and is half way between at 0.3 Å.", "At each structure's end our DFT code searched for a lower electronic state, with the net spin free. The atoms were held in that search, so it can miss a state that is lower only once they have moved. For the states that count it found none more than 0.03 eV lower.", "With r²SCAN, VASP also relaxed the states that are stable or nearly so in a larger supercell, of 128 atoms whose images lie 13.5 Å apart, and corrected them likewise. That changed their energies by −0.08 eV at +1, −0.02 eV at 0 and +0.07 eV at −1. In that cell they and the perfect crystal were last relaxed with four k-points in place of one, which by itself changed their energies by up to 0.06 eV. DD-RSH-CAM wasn't run in that cell, and its energies at those charges are given the same changes. Any other charge takes the change of the nearest one that was repeated.", "That puts (+1/0) 1.46 eV and (0/−1) 0.71 eV below HSE06's conduction-band bottom.", "At a charge of +1, it has 2 B at 1.47 Å, where As had 4 B at 2.07 Å (of which 2 B are now 2.80 to 2.83 Å away), and lies 0.6 Å off the site. At a charge of 0, with one unpaired electron and 52% of the atoms' spin on two B, it has 2 B at 1.45 Å, where As had 4 B at 2.07 Å (of which 2 B are now 2.77 to 2.80 Å away), and lies 0.6 Å off the site. At a charge of −1, with two unpaired electrons and 51% of the atoms' spin on two B, it has 2 B at 1.41 Å, where As had 4 B at 2.07 Å (of which 2 B are now 2.82 Å away), and lies 0.8 Å off the site.", "The defect's own relaxation in DD-RSH-CAM gained 0.02 eV at +1, 0.02 eV at 0, 0.01 eV at −1, 0.03 eV at −2 and 0.01 eV at −3.", "By the forces that set off that motion, the phonons' mean energy is 42 meV, and so the Huang–Rhys factor is 3.8. That makes the band 0.19 eV wide at half its height in the cold, and 0.24 eV at 300 K. The two states' parabolas cross 1.6 eV up, which is the classical barrier to capture without light. Any error in DD-RSH-CAM's gap passes into these energies. The two charges' structures weren't found in matching places and orientations, and copies that are alike in the crystal can differ in energy in this supercell at its one k-point. So the final state was relaxed again from its copy nearest the initial structure, and ended 0.17 eV higher. The forces lead towards that copy, so the relaxation and distance above are to it. Stiff modes rule the phonons' mean energy, so the Huang–Rhys factor is a lower bound. This hybrid's light, as it's calculated here, wasn't checked against measurement."]}, "run_times": ["HSE06 single point, with a search for lower states, in our DFT code, 2 runs (54 atoms): 161 to 1,287 s each on 8 vCPUs (AMD EPYC, Intel Xeon).", "HSE06 relaxation, with a search for lower states, in our DFT code, 8 runs (54 atoms): 88 to 1,088 s each on 8 vCPUs (AMD EPYC, Intel Xeon).", "HSE06 band edges of the host in our DFT code (2 atoms): 7 s on 16 vCPUs (AMD EPYC).", "DD-RSH-CAM single point, with a search for lower states, in our DFT code, 2 runs (54 atoms): 216 to 497 s each on 8 vCPUs (AMD EPYC).", "DD-RSH-CAM relaxation, with a search for lower states, in our DFT code, 8 runs (54 atoms): 127 to 1,777 s each on 8 vCPUs (AMD EPYC, Intel Xeon).", "DD-RSH-CAM band edges of the host in our DFT code (2 atoms): 8 s on 16 vCPUs (AMD EPYC).", "HSE06 single point of a reference in our DFT code, 2 runs (2 atoms): 10 to 57 s each on 8 vCPUs (AMD EPYC).", "r²SCAN single point, with a search for lower states, in our DFT code, 4 runs (54 atoms): 28 to 81 s each on 8 vCPUs (AMD EPYC, Intel Xeon).", "r²SCAN single point of a reference in our DFT code, 2 runs (2 atoms): 6 to 9 s each on 8 vCPUs (AMD EPYC).", "G₀W₀ of the host in our DFT code (2 atoms): 8 s on 16 vCPUs (AMD EPYC).", "G₀W₀ of a doped supercell in our DFT code (54 atoms): 70 s on 16 vCPUs (AMD EPYC)."]}